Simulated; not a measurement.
{"material": "amorphous Ge₃₇S₃₈Te₂₅", "family": "selector and phase-change alloys", "design": {"base": "Te", "second": "S", "second_percent": 38, "third": "Ge", "third_percent": 37, "fourth": null, "fourth_percent": 0}, "nominal_atomic_percent": {"Ge": 37.0, "S": 38.0, "Te": 25.0}, "method": "One cell of this glass, which learned potentials quenched from the melt and DFT then relaxed. One cell's values scatter about the glass's. The melts were cooled under a load, which was chosen to bring six trial glasses near their measured densities. So fast a quench leaves more disorder than a real glass has, and the composition may really crystallise or unmix. VASP then calculated the cells in r²SCAN+rVV10 at one k-point, without spin. A cell counts as relaxed if no force is over 0.15 eV/Å. A learned potential proposes how the ions follow a strain or a field, and directions in which it slides are pinned. That can leave one cell's modulus a fifth too high. The moduli are Voigt's averages, an upper bound. Neighbours are counted within 0.4 Å of the sum of their covalent radii but not across four-membered rings, and their means are over the atoms. The mean bond length averages each kind of bond's median. The formation energy is from the elements' crystals and molecules, whose runs had their own cutoff and k-meshes, with no correction. The electrons' responses are plain r²SCAN's. The spectrum is of independent electrons on a finer mesh, with the empty bands raised by HSE06's shift. Tauc's line is fitted where α is 100,000 to 400,000 per cm. The index is at 1550 nm, from that spectrum alone. The index leaves out the defects' absorption, below the Tauc gap or under 0.25 eV in r²SCAN. A nearly gapless cell's index can be a fifth from the others'.", "check_against_measurements": {"summary": "Against measurements on chalcogenide films and glasses, this method's mean error, and its root-mean-square error in a change, were: density 3% low and 4% (32 cases, and 1 with no value); Young's modulus 14% low and 20% (32 cases); index 7% high and 11% (18 cases); dielectric constant κ 4% high and 24% (8 cases, and 2 with no value); Tauc gap 22% low and 29% (27 cases). Over amorphous materials of all sorts, they were 1% high and 2% for 50 bond lengths, and 1% high and 13% for 53 coordination numbers. Between like materials the Tauc gap did no better than predicting no change. There were too few cases to judge dielectric constant κ. No formation energy or thermal conductivity was compared.", "properties": {"density": {"bar": "met", "least_change_taken_as_resolved": "10%"}, "Young's modulus": {"bar": "missed, with an error in a change of 20%, against a bar of 13% and 44% for predicting no change", "least_change_taken_as_resolved": "22%"}, "refractive index": {"bar": "missed, with an error in a change of 11%, against a bar of 3.5% and 22% for predicting no change", "least_change_taken_as_resolved": "13%"}, "mean bond length": {"bar": "missed, with an error in a change of 2.7% among films, against a bar of 2% and 22% for predicting no change", "least_change_taken_as_resolved": "4%"}, "mean coordination number": {"bar": "missed, with an error in a change of 13% (15% among films), against a bar of 10% and 69% for predicting no change", "least_change_taken_as_resolved": "17%"}}, "failed": {"Tauc gap, between like materials": "an error in a change of 29%, against a bar of 9% and 24% for predicting no change"}}, "atoms_in_the_cell": {"Ge": 37, "S": 38, "Te": 25}, "density_g_per_cm3": 4.115, "youngs_modulus_gpa": 26.595, "mean_coordination": 2.72, "mean_bond_length_angstrom": 2.399, "formation_energy_ev_per_atom": -0.134, "static_dielectric_constant": 13.214, "refractive_index": 2.977, "tauc_gap_ev": 0.83, "bulk_modulus_gpa": 17.661, "shear_modulus_gpa": 10.646, "electronic_dielectric_constant": 8.324, "hse06_gap_between_levels_at_gamma_ev": 1.137, "failures": [], "structure_from_the_learned_potential": {"cubic_cell_side_angstrom": 14.183, "positions_angstrom": {"Ge": [[6.778, 11.204, 3.114], [0.321, 12.84, 11.454], [6.462, 5.862, 5.0], [12.501, 8.86, 3.604], [8.665, 5.73, 0.393], [14.042, 0.375, 4.78], [10.322, 11.071, 1.572], [5.592, 0.744, 7.17], [6.841, 12.403, 11.543], [6.982, 2.876, 11.425], [10.688, 2.305, 4.998], [9.451, 0.015, 10.392], [5.901, 12.671, 0.188], [1.721, 1.446, 7.231], [11.959, 10.086, 13.072], [2.624, 1.179, 9.488], [8.953, 10.989, 9.13], [7.969, 5.977, 8.311], [0.979, 6.758, 4.461], [12.078, 9.096, 7.144], [4.129, 6.7, 13.224], [0.623, 11.541, 6.228], [3.289, 7.907, 2.158], [13.323, 1.288, 14.008], [6.118, 11.533, 6.586], [13.39, 8.539, 0.304], [5.754, 8.27, 4.855], [10.28, 3.167, 8.986], [2.209, 8.194, 12.763], [1.523, 8.157, 7.553], [12.099, 1.626, 11.85], [0.558, 3.365, 4.764], [3.642, 3.344, 11.963], [9.854, 8.788, 12.547], [5.978, 6.066, 11.682], [4.726, 2.158, 0.836], [8.142, 3.774, 3.03]], "S": [[9.156, 3.545, 1.077], [12.683, 11.222, 6.99], [0.435, 8.936, 4.342], [7.951, 12.727, 13.451], [4.786, 12.389, 12.439], [13.58, 7.66, 7.992], [7.25, 14.112, 10.163], [11.394, 12.043, 13.999], [2.167, 10.293, 7.275], [5.59, 10.766, 1.274], [9.928, 1.146, 12.25], [4.739, 1.672, 9.16], [5.347, 0.046, 1.638], [2.451, 6.689, 6.138], [10.357, 12.17, 10.421], [7.059, 4.688, 13.087], [12.202, 10.914, 2.868], [11.111, 8.318, 5.264], [13.464, 5.474, 4.905], [7.063, 7.219, 10.199], [7.109, 10.528, 10.361], [10.132, 1.0, 8.514], [5.439, 12.225, 4.568], [1.784, 2.744, 10.91], [4.646, 1.564, 12.753], [6.074, 5.253, 7.101], [0.037, 2.88, 6.988], [8.596, 1.967, 4.267], [5.071, 4.349, 10.483], [7.531, 9.269, 3.912], [12.537, 7.311, 1.986], [2.111, 6.071, 2.636], [5.084, 7.382, 0.943], [3.26, 4.692, 13.696], [8.209, 3.866, 9.527], [0.38, 13.727, 7.027], [4.812, 12.798, 7.819], [3.865, 9.114, 3.909]], "Te": [[10.66, 6.25, 12.793], [11.432, 14.052, 5.338], [0.455, 3.415, 0.414], [2.422, 12.805, 9.946], [8.779, 12.803, 2.754], [8.926, 6.005, 4.081], [13.147, 0.255, 9.979], [2.132, 1.828, 1.904], [3.551, 1.656, 5.51], [12.025, 0.62, 2.007], [9.081, 8.946, 0.917], [14.125, 6.859, 12.609], [5.576, 4.12, 3.222], [0.996, 13.673, 13.81], [10.64, 4.32, 6.716], [12.187, 3.897, 10.595], [5.685, 9.072, 7.301], [1.022, 12.309, 3.834], [8.656, 12.1, 6.822], [3.375, 9.555, 10.887], [2.919, 7.211, 9.535], [12.309, 3.197, 3.093], [10.27, 8.726, 9.013], [13.702, 10.374, 11.204], [1.769, 9.656, 0.79]]}}, "structure_relaxed_by_dft": {"cubic_cell_side_angstrom": 14.2, "positions_angstrom": {"Ge": [[6.904, 11.096, 3.128], [0.166, 13.048, 11.346], [6.448, 5.767, 5.065], [12.647, 8.824, 3.468], [8.472, 5.258, 0.333], [14.089, 0.42, 4.87], [10.424, 10.822, 1.382], [5.607, 0.696, 7.116], [6.864, 12.333, 11.616], [6.273, 2.384, 10.914], [10.614, 2.308, 5.119], [9.33, 0.16, 10.401], [5.959, 12.639, 0.247], [1.734, 1.53, 7.249], [12.09, 9.943, 12.888], [2.574, 1.36, 9.551], [9.041, 11.138, 9.115], [7.982, 6.059, 8.402], [1.007, 6.766, 4.508], [12.122, 9.173, 6.996], [4.286, 6.743, 13.375], [0.708, 11.632, 6.248], [3.376, 7.914, 2.27], [13.25, 1.337, 14.141], [6.167, 11.542, 6.615], [13.63, 8.632, 0.231], [5.83, 8.201, 4.898], [10.112, 3.411, 9.025], [2.469, 8.33, 12.837], [1.506, 8.228, 7.577], [11.969, 1.696, 12.01], [0.459, 3.429, 4.731], [3.479, 3.518, 12.049], [10.053, 8.401, 12.368], [6.046, 5.97, 11.815], [4.826, 2.168, 0.768], [8.027, 3.548, 3.128]], "S": [[8.849, 3.092, 1.121], [12.749, 11.295, 6.924], [0.517, 8.957, 4.327], [7.999, 12.736, 13.487], [4.819, 12.313, 12.523], [13.562, 7.747, 7.959], [7.118, 14.05, 10.169], [11.292, 11.848, 13.77], [2.2, 10.348, 7.325], [5.725, 10.69, 1.274], [9.761, 1.285, 12.272], [4.707, 1.896, 9.017], [5.295, 14.197, 1.631], [2.442, 6.699, 6.213], [10.374, 12.396, 10.412], [6.986, 4.359, 13.049], [12.398, 10.818, 2.537], [11.158, 8.413, 5.092], [13.44, 5.545, 4.913], [7.001, 7.257, 10.342], [7.249, 10.508, 10.381], [9.846, 1.246, 8.535], [5.591, 12.208, 4.55], [1.655, 2.933, 10.924], [4.476, 1.587, 12.602], [6.146, 5.131, 7.158], [0.038, 2.95, 7.003], [8.504, 1.83, 4.479], [4.793, 4.562, 10.536], [7.616, 9.122, 3.869], [12.826, 7.272, 1.86], [2.224, 6.056, 2.732], [5.199, 7.355, 1.12], [3.28, 4.762, 13.871], [8.288, 4.245, 9.911], [0.457, 13.761, 7.151], [4.741, 12.787, 7.76], [3.951, 9.12, 4.026]], "Te": [[10.902, 5.76, 13.046], [11.508, 14.142, 5.596], [0.381, 3.483, 0.496], [2.433, 13.024, 10.085], [8.969, 12.58, 2.663], [8.903, 5.832, 4.0], [13.025, 0.604, 9.932], [2.217, 1.887, 1.818], [3.574, 1.718, 5.525], [11.982, 0.614, 2.11], [9.317, 8.531, 0.766], [0.283, 6.996, 12.515], [5.486, 4.078, 3.256], [0.861, 13.731, 13.747], [10.475, 4.477, 6.703], [12.08, 4.167, 10.984], [5.822, 9.062, 7.342], [1.096, 12.39, 3.86], [8.645, 12.301, 6.85], [3.569, 9.581, 10.846], [2.945, 7.284, 9.52], [12.16, 3.219, 3.154], [10.262, 8.848, 8.826], [13.658, 10.573, 10.916], [1.945, 9.707, 0.862]]}}, "run_times": ["melt and quench on a learned NEP in LAMMPS, and an anneal on PET-MAD-S 1.6, 6 runs (100 atoms): 903 to 1,289 s each on 4 vCPUs (AMD EPYC).", "r²SCAN+rVV10 relaxation in VASP, 6 runs (100 atoms): 418 to 1,267 s each on 16 vCPUs (AMD EPYC, Intel Xeon).", "r²SCAN response to a field in VASP, 4 runs (100 atoms): 1,614 to 3,331 s each on 16 vCPUs (AMD EPYC, Intel Xeon).", "r²SCAN+rVV10 force constants in VASP, 4 runs (100 atoms): 470 to 855 s each on 16 vCPUs (AMD EPYC, Intel Xeon).", "r²SCAN+rVV10 elastic constants in VASP, 6 runs (100 atoms): 928 to 1,138 s each on 16 vCPUs (AMD EPYC, Intel Xeon).", "HSE06 levels in VASP, 4 runs (100 atoms): 163 to 200 s each on 16 vCPUs (AMD EPYC, Intel Xeon).", "r²SCAN optical spectrum in VASP, 4 runs (100 atoms): 415 to 854 s each on 16 vCPUs (AMD EPYC, Intel Xeon)."]}